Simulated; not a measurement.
{"formula": "Al2Si2O7", "space_group": "C2/m", "property": "point defect", "of": {"defect": "F on O's site", "site": ["O", "2c", 0, 0, 0.5]}, "method": {"name": "r²SCAN supercell at one k-point, searched from several starting structures in PBEsol, corrected for its size, and set against HSE06's band edges", "program": "VASP 6.6.1, with our DFT code for the band edges and the permittivity, and pydefect 0.10.1 for the correction"}, "notes": ["Charges from +1 to −1 were calculated, in a supercell of 88 atoms whose images lie 9.7 Å apart. There, at one mean-value k-point, away from Γ, VASP relaxed eleven defect structures with PBEsol, and then, with r²SCAN, the best at each charge that the defect held. A relaxation stops, often at its first step in the second functional, once it is predicted to gain under 4 meV more in the first or 8 meV in the second, and that gain is counted. One that runs out of steps may have up to 50 meV left. The size correction (after Kumagai and Oba) uses a static permittivity of 7.7 to 18.7 by axis. Of two sites it is on the one that is lowest at a charge of +1, by 0.49 eV in PBEsol. Its other charges were started only there, and on another site its levels may differ.", "The remaining notes are on the crystal's structure and ground state.", "The gap in r²SCAN is typically 20 to 30% too narrow, by our tests."], "caution": "Some of these results are doubtful; see the notes after them.", "values": {"host_band_gap_eV": 7.29, "stable_charges": [1, -1], "further_charges_may_be_stable": true, "transition_levels": [{"charges": "+1/-1", "above_valence_band_eV": 5.27, "below_conduction_band_eV": 2.03}], "formation_energy_with_fermi_level_at_valence_band_top_eV": {"+1": -3.41, "-1": 7.12}, "formation_energy_with_fermi_level_in_mid_gap_eV": 0.24, "growth_for_these_energies": {"favours_the_defect": "most", "chemical_potentials_from_elements_at_0_K_eV": {"F": -4.87, "O": -4.53}, "in_equilibrium_with": ["the phases into which the crystal would decompose, in its place", "elemental Si", "solid SiO₂ from the Materials Project", "solid Al₂SiO₅ from the Materials Project", "solid Al₂SiO₄F₂ from the Materials Project"]}}, "structure": {"cell": {"a": 6.014, "b": 7.963, "c": 4.63, "beta": 104.07}, "sites": [["Al", "4g", 0, 0.3137, 0], ["Si", "4i", 0.233, 0, 0.4004], ["O", "2c", 0, 0, 0.5], ["O", "4i", 0.413, 0, 0.7333], ["O", "8j", 0.2307, 0.1702, 0.2038]], "relaxed_in": "r²SCAN", "starting_structure": "a calculated one from the Open Quantum Materials Database"}, "ground_state": {"method": "r²SCAN", "program": "our DFT code", "energy_above_hull_meV_per_atom": 81, "magnetic_order": "none"}, "notes_on_the_results": {"notes": ["The perfect crystal gains by a distortion that a defect or a carrier set off in another calculation, so it is probably unstable at 0 K, and these numbers are for the undistorted form.", "Aligned by the mean electrostatic potential, HSE06's valence-band top lies 0.89 eV below r²SCAN's, and its conduction-band bottom 0.18 eV above r²SCAN's, whose gap is 6.23 eV with the supercell's settings. Unless it is said below, a deep level stays put while those edges move, so its depth changes by that edge's shift.", "The level (+1/−1) is where those two charges cross, but the charge 0 may be stable between them, since not every starting structure settled in the search for a distortion that traps its electron. The charge of −1 may not be stable at all, since the state at a charge of 0 may lie lower.", "At a charge of +1, it has 2 Si at 1.70 to 1.76 Å, where O had 2 Si at 1.58 Å, and lies 0.3 Å off the site. At a charge of −1, it has 1 Si at 1.78 Å and 1 Al at 2.02 Å, where O had 2 Si at 1.58 Å (of which 2 Si are now 2.36 to 3.33 Å away), and lies 2.7 Å off the site.", "These energies put the crystal 81 meV per atom above its competing phases of other formulas, so it is taken as level with them, which narrows the chemical potentials' range or fixes them.", "It didn't settle on every site, so a lower one may have been missed. Not every starting structure settled in the search for a distortion that traps an electron at a charge of +1, so a lower state at a charge of 0 may have been missed.", "These further numbers aren't settled. By r²SCAN's own states, at +1, 0 and −1, (+1/0) lies 0.39 eV inside the conduction band. At a charge of 0 the search for a trapped electron found one that is bound by 0.90 eV, but without the electron that structure relaxes in PBEsol to 0.35 eV below the counted one at +1. The distortion that traps the electron costs 3.30 eV, so that its light would peak at 3.09 eV.", "F₂ and O₂ are taken as no richer than at 1000 K and 1 bar, and all else is at 0 K. With the Fermi level less than 3.41 eV above the valence-band top, or less than 0.17 eV below the conduction-band bottom, its energy is below zero, so it would form until it had pushed the Fermi level back. No growth is in equilibrium with so unstable a crystal. Its own atoms' chemical potentials are on average 0.08 eV higher than those that are used, and one element's may be many times that, which would shift the formation energies, but not the levels.", "At a charge of −1 it has moved so far that it is really an interstitial beside a vacancy. Only the nearest neighbours are listed, so longer bonds may be left out. HSE06 often makes so wide a gap too narrow, by a few tenths of an eV or, in the widest, by over 2 eV, so levels may lie further from one edge or both than is given, and one just inside the true gap may be missed. The edges' error also passes into the formation energies of charged states, and of those with a shallow or localised carrier.", "The remaining notes are on the crystal's structure and ground state.", "Another structure of this formula, one from the Materials Project in space group C2/c, lies 73 meV per atom below the crystal."], "on_the_method": {"known_error": "Twenty donors' levels were 0.15 eV from measured ones on average, but the seven deeper than 0.1 eV were 0.4 off and the worst 1.4; formation energies were 0.5 eV off for Schottky and Frenkel pairs, nearly all in halides, and a like calculation of neutral oxygen vacancies was 0.8 eV off."}}, "run_times": {"this_property": ["Our DFT code, r²SCAN single point (11 atoms, 80 k-points): 5 s on 4 vCPUs (AMD EPYC).", "Our DFT code, HSE06 single point with band energies (11 atoms, 48 k-points, bands at 1 k-point): 17 s on 16 vCPUs (AMD EPYC).", "Our DFT code, r²SCAN single point with band energies (11 atoms, 192 k-points, bands at 4 k-points): 8 s on 4 vCPUs (AMD EPYC).", "Our DFT code, r²SCAN DFPT Γ-point phonons, permittivity and Born charges with their ground state (11 atoms, 80 k-points, further k-points of its own for the field's response): 12 s on 16 vCPUs (AMD EPYC).", "pydefect, finite-size charge corrections, 16 runs: 2 to 4 s each on 4 vCPUs, summing to 39 s.", "Its runs, timed or not, include those on the perfect crystal, and any on an element, but not those behind its hull of competing phases."]}}